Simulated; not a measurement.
{"material": "amorphous Si₅₅C₄₅ at 2.476 g/cm³", "family": "covalent amorphous films", "design": {"base": "Si", "second": "C", "second_percent": 45, "third": null, "third_percent": 0, "fourth": null, "fourth_percent": 0, "packing": 97}, "nominal_atomic_percent": {"C": 45.0, "Si": 55.0}, "method": "One cell of this glass, which learned potentials quenched from the melt and DFT then relaxed. One cell's values scatter about the glass's. Springs hindered gas molecules from forming while it was hot, and where there is Si they also hinder any O from bonding to C or H. The density is an input. So fast a quench leaves far more dangling bonds than a real film has, and the composition may really crystallise or unmix. VASP then calculated the cells in r²SCAN+rVV10 at one k-point, without spin. A cell counts as relaxed if no force is over 0.15 eV/Å. A learned potential proposes how the ions follow a strain or a field, and directions in which it slides are pinned. That can leave one cell's modulus a fifth too high. The moduli are Voigt's averages, an upper bound. Neighbours are counted within 0.4 Å of the sum of their covalent radii but not across four-membered rings, and their means are over the atoms other than hydrogen. The mean bond length averages each kind of bond's median, and leaves out bonds to hydrogen. The formation energy is from the elements' crystals and molecules, whose runs had their own cutoff and k-meshes, with no correction. The electrons' responses are plain r²SCAN's. The spectrum is of independent electrons on a finer mesh, with the empty bands raised by HSE06's shift. The index is at 633 nm, from ε∞ in a finite field, with that spectrum's dispersion. A defect's absorption can pull a cell's index below √ε∞.", "check_against_measurements": {"summary": "Against measurements on deposited films, at their measured densities, this method's mean error, and its root-mean-square error in a change, were: Young's modulus 15% high and 31% (9 cases, and 4 with no value); index 31% high and 76% (10 cases, and 7 with no value); dielectric constant κ 4% low and 23% (13 cases, and 1 with no value). Over amorphous materials of all sorts, they were 1% high and 2% for 50 bond lengths, and 1% high and 13% for 53 coordination numbers. The index did no better than predicting no change. No formation energy or thermal conductivity was compared.", "properties": {"Young's modulus": {"bar": "missed, with an error in a change of 31%, against a bar of 22% and 143% for predicting no change", "least_change_taken_as_resolved": "37%"}, "dielectric constant κ": {"bar": "missed, with an error in a change of 23%, against a bar of 15% and 40% for predicting no change", "least_change_taken_as_resolved": "27%"}, "mean bond length": {"bar": "missed, with an error in a change of 2.7% among films, against a bar of 2% and 22% for predicting no change", "least_change_taken_as_resolved": "4%"}, "mean coordination number": {"bar": "missed, with an error in a change of 13% (15% among films), against a bar of 10% and 69% for predicting no change", "least_change_taken_as_resolved": "17%"}}, "failed": {"refractive index": "an error in a change of 76%, against a bar of 3.5% and 18% for predicting no change"}}, "atoms_in_the_cell": {"C": 45, "Si": 55}, "density_g_per_cm3": 2.476, "youngs_modulus_gpa": 196.034, "mean_coordination": 3.86, "mean_bond_length_angstrom": 1.98, "formation_energy_ev_per_atom": 0.242, "pressure_gpa": -11.913, "static_dielectric_constant": 12.6, "refractive_index": 3.103, "bulk_modulus_gpa": 87.389, "shear_modulus_gpa": 87.039, "electronic_dielectric_constant": 7.92, "hse06_gap_between_levels_at_gamma_ev": 1.68, "failures": [], "structure_from_the_learned_potential": {"cubic_cell_side_angstrom": 11.183, "positions_angstrom": {"C": [[8.989, 3.315, 2.328], [9.349, 9.703, 5.616], [2.589, 6.022, 10.611], [3.691, 9.914, 6.624], [10.998, 4.198, 8.324], [9.832, 0.473, 3.641], [6.201, 7.493, 2.93], [8.934, 3.346, 10.358], [2.676, 4.169, 1.98], [6.322, 1.672, 10.842], [4.009, 9.718, 3.707], [3.92, 3.255, 10.716], [5.739, 7.095, 11.146], [8.105, 3.262, 7.429], [9.313, 0.602, 0.569], [10.935, 7.0, 9.824], [6.085, 4.433, 9.596], [3.825, 1.177, 1.658], [0.936, 8.388, 4.504], [10.452, 5.891, 3.491], [0.702, 7.499, 1.622], [8.316, 8.93, 10.528], [9.719, 3.904, 5.299], [0.021, 9.886, 10.966], [1.387, 10.446, 2.197], [5.778, 9.531, 9.226], [10.756, 1.448, 6.744], [9.637, 8.971, 2.389], [6.14, 8.705, 6.021], [6.218, 4.367, 1.631], [1.097, 2.005, 11.151], [5.539, 10.004, 0.893], [2.967, 8.966, 10.825], [7.917, 6.386, 5.473], [6.934, 1.34, 2.652], [0.61, 2.645, 3.144], [10.398, 6.787, 6.687], [7.979, 6.254, 8.885], [8.455, 0.554, 8.844], [0.002, 4.573, 0.452], [4.427, 7.073, 8.649], [7.81, 1.231, 5.689], [3.679, 0.516, 9.5], [8.64, 6.22, 0.851], [1.818, 0.22, 4.604]], "Si": [[11.045, 0.638, 10.762], [2.719, 11.173, 7.74], [10.881, 8.541, 5.995], [1.0, 6.695, 3.465], [5.786, 3.488, 0.016], [2.975, 1.662, 10.973], [7.416, 1.512, 7.569], [0.426, 8.72, 9.614], [6.6, 6.258, 1.475], [9.474, 9.847, 0.568], [9.612, 5.784, 5.193], [2.475, 9.607, 4.978], [1.997, 3.121, 4.442], [0.314, 9.067, 2.856], [8.498, 6.942, 7.177], [8.835, 9.996, 3.788], [9.274, 4.376, 0.773], [7.929, 3.209, 5.474], [7.681, 10.004, 8.929], [1.54, 1.411, 6.112], [1.517, 9.315, 0.711], [5.73, 0.72, 1.248], [4.326, 10.161, 10.359], [10.88, 3.54, 10.025], [3.857, 7.398, 10.49], [7.879, 4.286, 8.973], [4.43, 3.699, 8.937], [7.916, 9.102, 6.764], [0.193, 5.964, 8.15], [8.875, 1.395, 2.252], [2.813, 5.2, 3.635], [6.89, 0.312, 4.294], [8.22, 1.543, 10.483], [6.651, 7.365, 4.726], [9.555, 0.513, 5.545], [9.842, 7.058, 2.091], [3.727, 2.788, 2.708], [1.046, 3.279, 1.41], [2.919, 5.788, 8.627], [8.963, 7.097, 10.287], [5.328, 1.498, 9.039], [7.132, 3.295, 2.896], [0.779, 6.279, 0.101], [6.079, 6.273, 9.451], [10.372, 0.507, 8.415], [10.093, 3.238, 7.015], [5.195, 8.95, 2.479], [10.311, 3.829, 3.546], [5.119, 10.117, 5.248], [4.938, 8.66, 7.653], [2.974, 11.111, 2.944], [0.622, 9.91, 7.737], [3.23, 4.643, 0.373], [0.477, 0.704, 3.325], [6.458, 8.819, 10.895]]}}, "structure_relaxed_by_dft": {"cubic_cell_side_angstrom": 11.183, "positions_angstrom": {"C": [[8.994, 3.303, 2.342], [9.365, 9.709, 5.646], [2.526, 6.016, 10.52], [3.697, 9.92, 6.619], [11.004, 4.183, 8.336], [9.853, 0.47, 3.646], [6.154, 7.488, 2.952], [8.961, 3.322, 10.363], [2.697, 4.286, 1.952], [6.323, 1.642, 10.82], [4.02, 9.768, 3.709], [3.906, 3.288, 10.675], [5.684, 7.066, 11.159], [8.129, 3.245, 7.437], [9.314, 0.595, 0.581], [10.931, 7.014, 9.817], [6.116, 4.412, 9.616], [3.854, 1.267, 1.638], [0.949, 8.401, 4.504], [10.442, 5.88, 3.492], [0.661, 7.496, 1.625], [8.282, 8.917, 10.544], [9.746, 3.89, 5.307], [11.177, 9.89, 10.954], [1.414, 10.489, 2.206], [5.743, 9.516, 9.222], [10.78, 1.435, 6.751], [9.627, 8.965, 2.395], [6.138, 8.701, 6.031], [5.985, 4.179, 1.775], [1.063, 2.058, 11.099], [5.482, 9.985, 0.877], [2.871, 8.942, 10.758], [7.903, 6.356, 5.479], [6.949, 1.289, 2.661], [0.671, 2.652, 3.145], [10.388, 6.791, 6.684], [7.978, 6.239, 8.884], [8.457, 0.535, 8.855], [11.17, 4.597, 0.471], [4.434, 7.063, 8.635], [7.822, 1.227, 5.7], [3.671, 0.532, 9.487], [8.572, 6.178, 0.87], [1.82, 0.245, 4.616]], "Si": [[11.032, 0.633, 10.778], [2.733, 11.179, 7.748], [10.9, 8.55, 5.995], [1.002, 6.675, 3.468], [5.749, 3.426, 11.181], [2.97, 1.694, 10.967], [7.439, 1.489, 7.568], [0.533, 8.712, 9.638], [6.529, 6.246, 1.515], [9.46, 9.835, 0.574], [9.61, 5.769, 5.195], [2.481, 9.618, 4.969], [2.109, 3.161, 4.4], [0.326, 9.072, 2.863], [8.492, 6.944, 7.182], [8.863, 9.997, 3.811], [9.276, 4.359, 0.779], [7.958, 3.192, 5.484], [7.648, 10.001, 8.948], [1.554, 1.43, 6.118], [1.484, 9.365, 0.722], [5.723, 0.706, 1.237], [4.284, 10.152, 10.344], [10.927, 3.524, 10.05], [3.829, 7.374, 10.464], [7.909, 4.276, 8.988], [4.46, 3.699, 8.906], [7.913, 9.105, 6.782], [0.17, 5.96, 8.149], [8.895, 1.383, 2.255], [2.875, 5.291, 3.658], [6.927, 0.279, 4.306], [8.228, 1.539, 10.486], [6.648, 7.352, 4.747], [9.569, 0.518, 5.557], [9.821, 7.036, 2.097], [3.985, 3.044, 2.564], [1.053, 3.321, 1.414], [2.91, 5.806, 8.557], [8.944, 7.092, 10.291], [5.34, 1.48, 9.022], [7.155, 3.228, 2.946], [0.749, 6.288, 0.091], [6.079, 6.256, 9.466], [10.376, 0.477, 8.425], [10.117, 3.225, 7.021], [5.151, 8.944, 2.477], [10.348, 3.843, 3.554], [5.137, 10.134, 5.259], [4.93, 8.647, 7.637], [3.004, 0.013, 2.951], [0.653, 9.898, 7.752], [3.135, 4.658, 0.296], [0.494, 0.72, 3.331], [6.421, 8.788, 10.897]]}}, "run_times": ["melt and quenches on learned NEPs in LAMMPS, and an anneal on PET-MAD-S 1.6, 6 runs (100 atoms): 4,884 to 5,902 s each on 4 vCPUs (AMD EPYC).", "r²SCAN+rVV10 relaxation in VASP, 6 runs (100 atoms): 329 to 1,102 s each on 16 vCPUs (AMD EPYC, Intel Xeon).", "r²SCAN response to a field in VASP, 4 runs (100 atoms): 615 to 1,124 s each on 16 vCPUs (AMD EPYC, Intel Xeon).", "r²SCAN+rVV10 force constants in VASP, 4 runs (100 atoms): 404 to 702 s each on 16 vCPUs (AMD EPYC, Intel Xeon).", "r²SCAN+rVV10 elastic constants in VASP, 6 runs (100 atoms): 707 to 1,191 s each on 16 vCPUs (AMD EPYC, Intel Xeon).", "HSE06 levels in VASP, 4 runs (100 atoms): 81 to 116 s each on 16 vCPUs (AMD EPYC, Intel Xeon).", "r²SCAN optical spectrum in VASP, 4 runs (100 atoms): 335 to 564 s each on 16 vCPUs (AMD EPYC, Intel Xeon)."]}